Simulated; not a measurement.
{"material": "amorphous SiO₂/largely crystalline HfO₂ with an oxide layer of 75% Sr and 25% In", "family": "dipole layers between amorphous silica and largely crystalline hafnia", "design": {"dopant": "Sr", "codopant": "In", "share": 25}, "added_cations_1e14_per_cm2": {"In": 1.81, "Sr": 5.44}, "method": "Learned potentials made this structure. NEP89 quenched the two films, and PET-MAD relaxed them, and then, with every mass set to 25 u, melted the middle of the stack at 5000 K, held it at 3200 K for 4.5 ps, cooled it to 1400 K in 9 ps and then to 100 K, and relaxed it. r²SCAN at 500 eV (PAW, Γ point, dipole correction) then relaxed it for up to 12 steps, towards 0.12 eV/Å. Atoms tagged 0 stayed where the potentials put them, and those tagged 2 moved as one body. The undoped stacks' and crystalline oxides' values were calculated beforehand in the DFT code, with the same PAW files. A threshold shift is the vacuum step of a blank, which is the same stack with a layer of HfO₂, less this stack's.", "check_against_measurements": "This method missed its check: for six elements, differences between mean shifts were 0.32 V off, where 0.25 was allowed and predicting no change gives 0.44. That supports a large change's direction, and not its size. The other quantities are unchecked. No measured shift was compared for In. Measured with Sr alone, in other stacks: the most negative of five caps of unknown dose (Kirsch et al., Applied Physics Letters, 2008), whose shifts were 0.25 to 0.6 V in size (Sivasubramani et al., VLSI Symposium 2007).", "limits": "There is no silicon channel, gate metal or fixed charge, and the layer was put at the interface by hand. The potentials have no explicit long-range electrostatics. PET-MAD's energies favour large dipoles more than r²SCAN's do, so it probably exaggerates differences between layers. The slab's free faces can set its gap. The melt's height is fixed by an assumed volume for each oxide, which the added thickness mostly repeats.", "note": "This is one small glass. Its step scatters from glass to glass by 0.6 to 1.2 V, depending on the layer, so only the mean of many is a prediction. A state's shares are as the DFT code divides it among the atoms, and another division would give other shares.", "zero_of_the_shifts": "The blank only adds HfO₂ to HfO₂, which should shift nothing, yet its vacuum step lies 0.26 ± 0.05 V from that of the stack with no layer, for an unknown cause. So the zero of these shifts is unsure by about that much, and those from the blank were mostly more negative than the measured ones.", "threshold_shift_of_all_cells_V": {"mean": -1.067, "standard_error": 0.08, "cells": 127, "mean_from_the_stack_with_no_layer": -0.805}, "r2SCAN": {"vacuum_step_hafnia_less_silica_eV": -1.068, "slab_gap_eV": 3.493, "highest_filled_state_shares": {"Si": 0.01, "O": 0.95, "Hf": 0.02, "Sr": 0.02, "In": 0.0}, "lowest_empty_state_shares": {"Si": 0.07, "O": 0.55, "Hf": 0.02, "Sr": 0.06, "In": 0.31}, "threshold_shift_V": -0.798, "largest_force_left_eV_per_angstrom": 0.091, "dopants": {"In": {"effective_coordination_number": 4.13, "oxygen_bond_angstrom": 2.081, "share_of_its_oxygens_on_Si": 0.5, "share_of_its_oxygens_on_Hf": 0.38}, "Sr": {"effective_coordination_number": 5.36, "oxygen_bond_angstrom": 2.511, "share_of_its_oxygens_on_Si": 0.6, "share_of_its_oxygens_on_Hf": 0.53}}, "Si_O_Si_bridges": 42, "oxygens_on_one_Si": 13, "O_O_bonds": 0}, "structure_from_the_learned_potentials": {"cell_angstrom": [10.5, 10.5, 29.0], "elements": "Si O O O O Si O Si O O O O O O O O Si O O O O Si Si O Si Si Si Si O O O O O O O O O Si O O O Si Si O O O Si O Si Si Si Si O O Si O O O O O O O Si Si O O Si Si O Si O O O O O O O Hf O O O O O O Hf Hf Hf Hf Hf Hf Hf O O Hf Hf Hf Hf Hf Hf Hf Hf Hf Hf O O O O O Hf O O O Hf O O Hf O O O O O O O O O O O O O Hf O O Hf O O O O O Hf O O O O O O O Sr O O Sr O Sr In Sr Sr O O O Sr In O", "tags": "00000110011001011111111110001000100000011011111001110100100101001111111022111212111212111222212111111221221221112122111222122212221122221112211211111111111111111", "positions_angstrom": [[9.438, 1.567, 7.347], [3.667, 6.087, 7.506], [10.252, 8.343, 5.726], [7.912, 2.169, 7.5], [0.241, 3.894, 8.628], [9.048, 8.624, 12.394], [5.379, 9.678, 13.084], [0.986, 3.529, 7.255], [6.335, 0.138, 7.261], [7.397, 1.366, 17.181], [4.58, 10.42, 10.663], [3.45, 8.221, 9.03], [4.907, 9.695, 5.37], [1.981, 2.322, 10.09], [9.073, 8.654, 8.226], [2.996, 4.723, 10.992], [9.147, 6.662, 14.999], [6.616, 1.17, 11.729], [9.399, 7.74, 16.156], [3.031, 0.148, 12.753], [8.787, 7.376, 13.49], [6.744, 5.838, 10.12], [6.765, 0.112, 13.098], [10.004, 4.484, 11.007], [9.55, 4.721, 9.532], [6.342, 1.71, 7.617], [2.511, 9.424, 8.44], [1.383, 8.343, 5.93], [10.171, 9.572, 13.127], [2.467, 2.821, 7.377], [5.47, 8.047, 7.31], [5.261, 2.635, 6.801], [6.233, 5.539, 11.653], [9.355, 0.16, 6.566], [1.267, 4.969, 6.581], [10.402, 2.577, 6.491], [9.43, 6.233, 8.967], [3.481, 10.419, 5.781], [10.253, 1.352, 8.741], [1.734, 10.281, 9.552], [5.277, 6.242, 9.408], [2.72, 5.62, 6.26], [2.582, 1.445, 13.636], [7.752, 4.634, 9.605], [5.937, 1.756, 9.185], [3.678, 8.138, 11.894], [2.906, 3.139, 11.135], [7.583, 8.795, 5.981], [6.082, 9.27, 6.446], [5.439, 1.315, 10.638], [4.118, 9.659, 12.048], [8.936, 7.655, 9.508], [2.229, 6.995, 5.496], [0.189, 0.952, 11.342], [9.071, 9.065, 6.637], [2.196, 9.582, 5.211], [1.031, 1.023, 13.991], [1.453, 8.596, 7.536], [3.56, 4.339, 5.593], [7.414, 7.325, 9.972], [3.37, 10.364, 7.422], [9.619, 8.164, 10.922], [4.518, 7.212, 8.319], [3.714, 2.834, 6.28], [9.097, 1.586, 13.348], [7.651, 10.029, 14.501], [10.342, 0.691, 12.891], [7.254, 4.479, 16.132], [2.439, 2.778, 12.669], [0.888, 1.13, 9.895], [4.459, 2.545, 11.146], [3.457, 1.497, 5.35], [0.274, 9.815, 21.762], [3.779, 2.041, 21.97], [5.472, 0.609, 19.364], [8.864, 0.668, 19.565], [3.261, 3.451, 17.946], [7.278, 0.569, 23.351], [5.609, 3.799, 19.999], [7.273, 9.815, 21.764], [0.359, 0.787, 18.123], [3.676, 8.567, 18.18], [0.337, 3.365, 18.151], [5.525, 6.976, 23.782], [7.444, 4.694, 19.608], [3.777, 0.567, 23.35], [9.134, 2.063, 18.065], [7.141, 10.116, 19.657], [2.016, 7.304, 18.355], [2.026, 8.406, 22.247], [9.026, 3.159, 22.266], [9.024, 4.533, 23.736], [2.027, 1.719, 23.786], [9.032, 7.405, 18.408], [5.526, 8.406, 22.246], [0.281, 9.96, 19.69], [7.974, 1.389, 15.23], [3.73, 4.555, 19.573], [5.607, 7.692, 18.184], [1.928, 2.002, 18.648], [3.708, 10.037, 19.581], [7.275, 5.825, 23.361], [3.775, 5.826, 23.361], [5.539, 8.626, 20.105], [9.025, 6.975, 23.782], [5.524, 9.78, 23.714], [7.383, 8.87, 18.115], [2.024, 4.533, 23.735], [5.527, 3.158, 22.267], [5.438, 7.618, 16.223], [4.42, 6.048, 18.481], [0.392, 8.632, 18.118], [0.275, 5.825, 23.36], [1.994, 3.375, 20.197], [3.774, 4.566, 21.781], [0.277, 0.569, 23.35], [9.744, 1.72, 16.122], [2.391, 6.437, 16.544], [2.056, 5.848, 19.739], [0.275, 4.567, 21.78], [5.525, 4.534, 23.735], [7.276, 4.568, 21.78], [1.973, 8.624, 20.117], [0.276, 2.044, 21.971], [9.029, 9.778, 23.715], [2.025, 6.975, 23.78], [1.988, 0.663, 20.15], [3.776, 7.289, 21.965], [0.275, 7.289, 21.963], [9.026, 8.404, 22.247], [9.076, 5.937, 19.948], [8.967, 3.36, 19.984], [2.028, 3.158, 22.267], [9.027, 1.718, 23.788], [7.275, 7.288, 21.964], [7.278, 2.043, 21.972], [7.666, 3.447, 14.952], [7.95, 4.022, 17.571], [0.255, 4.786, 19.646], [5.529, 1.718, 23.789], [2.027, 9.78, 23.715], [7.684, 9.436, 12.151], [9.121, 8.616, 20.085], [3.771, 9.814, 21.762], [5.628, 4.353, 16.194], [4.479, 5.79, 13.87], [6.305, 7.675, 14.042], [7.153, 6.353, 18.465], [7.697, 5.935, 15.464], [0.264, 9.9, 15.979], [6.232, 1.4, 14.119], [9.043, 4.046, 12.954], [4.153, 6.167, 11.808], [1.119, 4.445, 16.152], [5.202, 3.416, 13.544], [0.164, 6.094, 18.043], [3.189, 0.659, 17.915], [10.148, 5.473, 14.664], [4.945, 1.853, 16.937], [4.265, 5.951, 15.962], [3.42, 1.943, 14.887]]}, "structure_after_r2SCAN": {"cell_angstrom": [10.5, 10.5, 29.0], "elements": "Si O O O O Si O Si O O O O O O O O Si O O O O Si Si O Si Si Si Si O O O O O O O O O Si O O O Si Si O O O Si O Si Si Si Si O O Si O O O O O O O Si Si O O Si Si O Si O O O O O O O Hf O O O O O O Hf Hf Hf Hf Hf Hf Hf O O Hf Hf Hf Hf Hf Hf Hf Hf Hf Hf O O O O O Hf O O O Hf O O Hf O O O O O O O O O O O O O Hf O O Hf O O O O O Hf O O O O O O O Sr O O Sr O Sr In Sr Sr O O O Sr In O", "tags": "00000110011001011111111110001000100000011011111001110100100101001111111022111212111212111222212111111221221221112122111222122212221122221112211211111111111111111", "positions_angstrom": [[9.438, 1.567, 7.347], [3.667, 6.087, 7.506], [10.252, 8.343, 5.726], [7.912, 2.169, 7.5], [0.241, 3.894, 8.628], [9.06, 8.634, 12.309], [5.365, 9.587, 12.952], [0.986, 3.529, 7.255], [6.335, 0.138, 7.261], [7.396, 1.303, 17.082], [4.502, 10.428, 10.604], [3.45, 8.221, 9.03], [4.907, 9.695, 5.37], [2.008, 2.296, 9.989], [9.073, 8.654, 8.226], [2.992, 4.726, 10.798], [9.153, 6.603, 14.825], [6.578, 1.13, 11.663], [9.38, 7.684, 15.974], [3.062, 0.234, 12.749], [8.82, 7.348, 13.34], [6.748, 5.865, 10.166], [6.728, 0.05, 13.009], [10.152, 4.547, 11.013], [9.602, 4.743, 9.565], [6.342, 1.71, 7.617], [2.511, 9.424, 8.44], [1.383, 8.343, 5.93], [10.168, 9.588, 13.065], [2.467, 2.821, 7.377], [5.47, 8.047, 7.31], [5.261, 2.635, 6.801], [6.176, 5.621, 11.679], [9.355, 0.16, 6.566], [1.267, 4.969, 6.581], [10.402, 2.577, 6.491], [9.43, 6.233, 8.967], [3.481, 10.419, 5.781], [10.253, 1.352, 8.741], [1.719, 10.252, 9.553], [5.308, 6.255, 9.388], [2.72, 5.62, 6.26], [2.526, 1.55, 13.547], [7.798, 4.643, 9.748], [5.907, 1.772, 9.167], [3.518, 8.177, 11.854], [2.884, 3.158, 11.034], [7.583, 8.795, 5.981], [6.082, 9.27, 6.446], [5.386, 1.305, 10.602], [4.05, 9.672, 11.999], [8.951, 7.66, 9.498], [2.229, 6.995, 5.496], [0.187, 0.982, 11.29], [9.071, 9.065, 6.637], [2.196, 9.582, 5.211], [0.989, 1.077, 13.896], [1.453, 8.596, 7.536], [3.56, 4.339, 5.593], [7.443, 7.336, 10.01], [3.37, 10.364, 7.422], [9.687, 8.195, 10.86], [4.518, 7.212, 8.319], [3.714, 2.834, 6.28], [9.018, 1.557, 13.219], [7.634, 9.979, 14.381], [10.302, 0.708, 12.815], [7.227, 4.45, 15.935], [2.332, 2.84, 12.542], [0.904, 1.122, 9.858], [4.428, 2.543, 11.126], [3.457, 1.497, 5.35], [0.278, 9.813, 21.499], [3.782, 2.039, 21.708], [5.463, 0.618, 19.141], [8.901, 0.656, 19.372], [3.253, 3.458, 17.697], [7.281, 0.567, 23.088], [5.608, 3.787, 19.743], [7.277, 9.813, 21.501], [0.363, 0.784, 17.88], [3.683, 8.546, 17.93], [0.356, 3.365, 17.894], [5.529, 6.974, 23.519], [7.442, 4.686, 19.36], [3.78, 0.566, 23.087], [9.148, 2.06, 17.88], [7.152, 10.13, 19.388], [1.996, 7.306, 18.123], [2.029, 8.404, 21.984], [9.03, 3.158, 22.004], [9.028, 4.532, 23.473], [2.03, 1.717, 23.523], [9.024, 7.383, 18.181], [5.53, 8.404, 21.984], [0.276, 9.956, 19.446], [7.913, 1.334, 15.118], [3.736, 4.553, 19.318], [5.626, 7.702, 17.917], [1.933, 1.986, 18.404], [3.713, 10.023, 19.329], [7.278, 5.824, 23.098], [3.779, 5.824, 23.098], [5.555, 8.635, 19.838], [9.028, 6.973, 23.519], [5.528, 9.778, 23.451], [7.394, 8.866, 17.859], [2.027, 4.532, 23.472], [5.53, 3.156, 22.004], [5.455, 7.616, 15.962], [4.444, 6.035, 18.226], [0.387, 8.636, 17.875], [0.279, 5.823, 23.097], [1.999, 3.37, 19.939], [3.777, 4.564, 21.519], [0.28, 0.567, 23.087], [9.695, 1.727, 15.922], [2.357, 6.436, 16.318], [2.073, 5.84, 19.488], [0.278, 4.565, 21.517], [5.529, 4.532, 23.472], [7.28, 4.566, 21.518], [1.976, 8.616, 19.861], [0.28, 2.042, 21.708], [9.032, 9.776, 23.452], [2.028, 6.973, 23.517], [1.996, 0.659, 19.906], [3.779, 7.287, 21.702], [0.278, 7.287, 21.7], [9.03, 8.403, 21.984], [9.069, 5.916, 19.702], [8.975, 3.35, 19.73], [2.031, 3.156, 22.004], [9.03, 1.716, 23.526], [7.279, 7.287, 21.701], [7.281, 2.042, 21.709], [7.57, 3.378, 14.768], [7.948, 3.994, 17.348], [0.268, 4.779, 19.391], [5.532, 1.716, 23.526], [2.03, 9.779, 23.452], [7.689, 9.42, 12.038], [9.118, 8.609, 19.834], [3.774, 9.812, 21.499], [5.608, 4.359, 16.012], [4.34, 5.732, 13.731], [6.31, 7.543, 13.775], [7.147, 6.335, 18.206], [7.69, 5.873, 15.222], [0.242, 9.867, 15.781], [6.126, 1.305, 14.047], [8.991, 4.006, 12.831], [4.008, 6.201, 11.728], [1.228, 4.364, 15.878], [5.224, 3.424, 13.45], [0.171, 6.097, 17.826], [3.191, 0.644, 17.668], [10.147, 5.406, 14.508], [4.952, 1.864, 16.763], [4.245, 5.962, 15.812], [3.323, 2.136, 14.786]]}, "run_times": ["melt and quench of 2 cells with the learned potential PET-MAD, 64 runs (161 atoms): 3,834 to 8,552 s each on 4 vCPUs (AMD EPYC).", "r²SCAN relaxation, 128 runs (161 atoms): 103 to 1,333 s each on 16 vCPUs (AMD EPYC, Intel Xeon).", "HSE06 single point, 4 runs (161 atoms): 414 to 574 s each on 16 vCPUs (AMD EPYC)."]}